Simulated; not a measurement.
{"formula": "Na2HPO3·5H2O", "space_group": "Pmn2_1", "property": "spontaneous polarisation and its reversal", "method": {"name": "r²SCAN+rVV10, with a search for a non-polar structure from which the Berry phase could be followed, at 0 K", "program": "The DFT code, with our own scripts for that search", "known_error": "The error of these figures isn't known, since our tests against measurement counted no such run."}, "notes": ["References were sought only in the crystal's primitive cell. An antipolar order that needs a larger cell wasn't tried, and could lie far lower, even below the crystal.", "The remaining notes are on the crystal's structure and ground state.", "The gap in r²SCAN+rVV10 is typically 20 to 30% too narrow, by our tests."], "caution": "Some of these results are doubtful; see the notes after them.", "values": {"spontaneous_polarisation_μC_per_cm2": null, "switching_barrier_upper_bound_meV_per_atom": null, "polar_well_depth_upper_bound_meV_per_atom": null, "ideal_switching_field_upper_bound_MV_per_cm": null}, "structure": {"cell": {"a": 7.061, "b": 6.401, "c": 8.981}, "sites": [["Na", "2a", 0, 0.0076, 0], ["Na", "2a", 0, 0.963, 0.424], ["H", "2a", 0, 0.3972, 0.4972], ["H", "4b", 0.1113, 0.6841, 0.1935], ["H", "4b", 0.1673, 0.9453, 0.7569], ["H", "4b", 0.2169, 0.3454, 0.8977], ["H", "4b", 0.208, 0.7137, 0.7969], ["H", "4b", 0.2517, 0.3651, 0.0683], ["P", "2a", 0, 0.3527, 0.6512], ["O", "2a", 0, 0.1162, 0.6669], ["O", "2a", 0, 0.776, 0.192], ["O", "4b", 0.1796, 0.4557, 0.7141], ["O", "4b", 0.2304, 0.8565, 0.8307], ["O", "4b", 0.2371, 0.2631, 0.9882]], "relaxed_in": "r²SCAN+rVV10", "starting_structure": "a measured one from the Crystallography Open Database"}, "ground_state": {"method": "r²SCAN+rVV10", "program": "dft", "energy_above_hull_meV_per_atom": 10, "magnetic_order": "none"}, "notes_on_the_results": {"notes": ["No polarisation or barrier is given. The reference is a non-polar structure halfway to the reversed crystal, but the electrons' state and its Berry phase couldn't be followed smoothly to it. Each atom is taken straight to a nearby place of its kind in the reversed copy, so routes on which a group turns far, and most on which layers slide, aren't tried.", "Relaxed with its symmetry held, the reference has space group P2/c, and came out 149 meV per atom above the crystal.", "With its own axes and origin, it has a = 6.742 Å, b = 6.917 Å, c = 10.182 Å and beta = 116.72°, with Na at 4g (0.2805, 0.4655, 0.0464), H at 2a (0, 0, 0), H at 4g (0.042, 0.1811, 0.5627), H at 4g (0.1144, 0.31, 0.7042), H at 4g (0.3862, 0.1829, 0.8872), H at 4g (0.3958, 0.1966, 0.4752), H at 4g (0.4025, 0.1767, 0.269), P at 2e (0, 0.1182, 0.25), O at 2e (0, 0.3321, 0.25), O at 2f (0.5, 0.264, 0.25), O at 4g (0.0554, 0.3201, 0.5992), O at 4g (0.218, 0.0159, 0.3134) and O at 4g (0.4937, 0.2784, 0.9499).", "This reference did relax, but we give no depth for the polar well where a calculation on its route failed or is in doubt.", "The search went on to far references, which take a large shear, or a shift of over 1.2 Å for some atom or 0.56 Å as a root mean square, but any that DFT was given couldn't be relaxed, or changed too far as it relaxed.", "The remaining notes are on the crystal's structure and ground state.", "Its volume ends 5% smaller than in the measured structure from which it began. The calculation leaves out thermal and zero-point expansion."]}, "run_times": {"this_property": ["r²SCAN+rVV10 relaxation, 8 runs (44 atoms): from 7 s (24 k-points, 2 steps) to 42 s (24 k-points, 26 steps) on 16 vCPUs (AMD EPYC), summing to 2.6 min.", "r²SCAN+rVV10 single point with band energies, 3 runs (44 atoms, 24 k-points): from 10 s (bands at 19 k-points) to 13 s (bands at 27 k-points) on 16 vCPUs (AMD EPYC), summing to 36 s.", "r²SCAN+rVV10 single point with Berry-phase polarisation, 14 runs (44 atoms, 48 k-points): 10 to 17 s each on 16 vCPUs (AMD EPYC), summing to 2.9 min.", "r²SCAN+rVV10 relaxation, unconverged (44 atoms, 24 k-points, 30 steps): 46 s on 16 vCPUs (AMD EPYC).", "Together these used 1.8 vCPU-hours."]}}